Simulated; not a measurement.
{"material": "amorphous Ta₅₄Mg₃₇Hf₉ oxide", "nominal_atomic_percent": {"Hf": 3.1, "Mg": 12.76, "O": 65.52, "Ta": 18.62}, "how_its_cells_were_made": "The learned potential PET-MAD-S 1.6 cooled 6 melts of about 97 atoms (starting temperature 4200 to 4400 K) at 92 to 97 K/ps, with its pressure corrected to DFT's, to 45% of their starting temperature, and then to 300 K in a few ps. VASP, in r²SCAN+rVV10 without spin, then relaxed each glass's atoms and volume at 0 K. Springs kept the hot anions from pairing. So fast a quench leaves more disorder than a real glass has, and the composition may really crystallise or unmix.", "cell": "Number 3 of 6. One cell's values scatter about the glass's.", "atoms_in_the_cell": {"Hf": 3, "Mg": 12, "O": 63, "Ta": 18}, "structure": {"method": "A learned potential's quench, last relaxed in r²SCAN+rVV10 by our DFT code.", "cubic_cell_side_angstrom": 10.468, "positions_angstrom": {"Hf": [[5.4, 2.05, 3.0], [4.2, 9.52, 4.6], [1.91, 6.86, 4.28]], "Mg": [[9.6, 6.77, 6.27], [4.97, 7.23, 2.3], [2.26, 9.59, 9.64], [0.63, 5.61, 1.33], [4.15, 7.18, 7.03], [7.85, 5.0, 4.25], [6.33, 1.85, 6.0], [4.13, 0.3, 0.9], [9.49, 10.3, 0.25], [0.34, 2.58, 0.26], [6.46, 2.58, 10.23], [10.01, 3.91, 5.59]], "O": [[0.23, 5.13, 7.24], [6.76, 2.87, 1.66], [9.2, 2.69, 6.97], [3.49, 7.79, 3.53], [0.25, 7.98, 7.59], [8.72, 8.98, 9.25], [0.21, 7.99, 4.95], [0.94, 6.1, 9.76], [4.74, 5.04, 2.52], [3.12, 4.93, 7.96], [9.89, 4.09, 1.24], [5.81, 8.84, 8.89], [3.04, 5.23, 4.81], [5.7, 0.57, 4.42], [7.78, 1.4, 3.35], [5.93, 0.43, 1.66], [10.2, 0.14, 6.32], [3.64, 0.29, 2.95], [3.78, 6.05, 0.34], [6.83, 3.6, 7.7], [1.15, 2.7, 5.53], [0.22, 9.74, 2.82], [8.29, 9.22, 4.24], [2.03, 0.33, 0.87], [6.25, 3.4, 4.54], [0.79, 7.14, 2.59], [8.44, 5.11, 6.26], [3.25, 8.01, 8.76], [2.16, 4.65, 2.28], [9.48, 1.53, 1.27], [8.63, 6.84, 3.97], [3.81, 3.03, 4.12], [8.43, 9.25, 1.69], [7.11, 0.31, 6.86], [5.92, 8.73, 3.38], [10.2, 0.93, 9.19], [4.85, 3.76, 9.82], [4.6, 2.61, 7.15], [2.03, 3.71, 10.35], [1.87, 2.47, 7.97], [1.79, 10.39, 7.73], [5.35, 8.27, 5.84], [3.9, 0.57, 9.36], [5.43, 6.21, 8.6], [7.94, 7.84, 6.6], [0.68, 5.11, 4.44], [8.77, 6.15, 9.01], [4.25, 8.73, 0.83], [0.57, 8.85, 10.36], [5.04, 5.37, 6.29], [9.08, 3.5, 3.94], [2.01, 10.09, 4.68], [9.35, 6.97, 0.99], [10.19, 3.54, 9.06], [6.37, 6.87, 0.67], [7.74, 5.01, 2.21], [4.11, 2.46, 1.46], [1.29, 2.19, 2.89], [7.68, 4.18, 9.92], [7.16, 0.87, 9.62], [2.58, 7.9, 6.01], [4.01, 0.09, 6.38], [6.23, 6.22, 4.25]], "Ta": [[9.62, 8.11, 2.9], [7.04, 7.88, 5.02], [3.59, 4.26, 1.0], [5.09, 4.43, 8.03], [1.91, 3.64, 4.1], [0.16, 1.55, 7.55], [10.14, 7.62, 9.34], [1.42, 4.6, 8.65], [3.44, 1.21, 7.71], [7.23, 9.93, 8.46], [8.62, 4.34, 8.07], [1.12, 9.27, 6.18], [4.9, 4.78, 4.47], [1.73, 0.4, 2.71], [4.66, 7.58, 9.89], [7.86, 5.77, 0.56], [7.2, 10.18, 2.85], [8.62, 2.97, 2.22]]}}, "density": {"method": "The volume that VASP's r²SCAN+rVV10 gave after the learned potential's quench.", "known_error": "It was 4% from the measured density (root mean square) in 45 oxide glasses and dense films.", "g_per_cm3": 7.37}, "thermal_conductivity": {"method": "Calculated by the harmonic theory of Allen and Feldman, in r²SCAN+rVV10 without spin, by our plane-wave PAW DFT code. That relaxed the cell's atoms again at its volume, to 0.003 eV/Å, and found its force constants by perturbation theory, at 500 eV and Γ. They were interpolated to 4×4×4 wavevectors, with the long-ranged forces of the Born charges. A mode's diffusivity sums its couplings to the others by the heat flux, and we gave that sum's delta function a Gaussian's standard deviation of 1.2 meV, which is four spacings of the lower half of the modes. The modes have Bose–Einstein statistics, and the structure is frozen at every temperature. Anharmonicity, the long free paths of sound waves, any electrons' heat and a film's interfaces are left out.", "known_error": "It usually reads low, and it failed its check on films. For about 55 bulk oxide glasses at room temperature, it gave a median 0.8 of the measured value, and 0.65 to 1.1 for eight in ten. About a quarter of those were measured as diffusivities, which we multiplied by our own heat capacities. For 19 oxide and nitride films the median was 0.8 too, but that range was 0.5 to 1.6, and it predicted the changes between one laboratory's films no better than assuming none. In–Zn and In–Ga–Zn oxides read 0.45 to 0.75, and no oxide of Hf or Zr could be checked. Other temperatures are nearly unchecked, and the cold values can be much lower still, as Si₃N₄'s was at 100 K.", "at_300_k_w_per_m_k": 0.849, "along_x_y_and_z_at_300_k_w_per_m_k": [0.868, 0.847, 0.832], "by_temperature_w_per_m_k": {"100 K": 0.411, "150 K": 0.579, "200 K": 0.7, "250 K": 0.787, "300 K": 0.849, "400 K": 0.927, "500 K": 0.972, "600 K": 0.999}}, "dielectric_response": {"method": "Perturbation theory in r²SCAN+rVV10 by our DFT code, on a shifted 2×2×2 mesh, with the ions' part from the harmonic modes at Γ. One soft mode can dominate that part in a cell.", "known_error": "These weren't themselves checked against measurements. In 356 oxide cells both constants were a median 2% above those of a method in VASP, whose static constant erred by about 25% against measured oxides. That one was 1.6 to 1.8 times too high for five of nine films with much La or Zr, and only 0.4 to 0.6 of the four highest measured constants, those of Nb₂O₅, SrTa₂O₆, LaLuO₃ and a bismuth borate.", "electronic_dielectric_constant": 4.14, "static_dielectric_constant": 24.0, "mean_born_charges_e": {"Hf": 4.91, "Mg": 2.33, "O": -2.34, "Ta": 5.83}}, "run_times": ["r²SCAN+rVV10 relaxation, perturbation theory with a field and Allen–Feldman sums in our DFT code (96 atoms): 456 s on 16 vCPUs (AMD EPYC)."]}